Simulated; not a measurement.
{"formula": "CaSc5", "space_group": "Cm", "property": "relaxed structure and formation energy", "method": {"name": "r²SCAN", "program": "dft", "known_error": "On alloys and other crystals with few anions or none in our tests, it missed measured formation enthalpies by 0.05 eV per atom and volumes by 1.5% on average. Its competing phases and elements may have used any of our builds. Put on one zero, their energies agreed within 0.13 meV per atom in nine of ten, but about one magnetic run in fifty ended in another state."}, "notes": ["A learned potential took the relaxation's first steps, and DFT finished it. No distortion of lower symmetry was looked for, except any that an order of spins or orbitals brings, so the crystal may be unstable against one.", "The hull is built from a list of measured and predicted phases of these elements, in the same method. Most of those were relaxed by a learned potential and then loosely by DFT, which in a few left the potential's cell as it was.", "In our tests the cohesive energies of 22 transition metals missed by 0.4 eV per atom on average, and a compound carries its elements' errors in proportion.", "The states at the Fermi level are averaged over about 0.1 eV.", "A label such as Sc1 counts that element's sites, in the structure's order.", "The formation energy is relative to fcc Ca and hcp Sc (ferromagnetic in r²SCAN, unlike the real metal; the moments lower that metal by about 40 meV per Sc atom).", "Our list of phases has no other structure of this formula, so none was compared.", "r²SCAN can give a metal moments that are too large, or that the real one lacks, and can choose the wrong order."], "values": {"formation_energy_eV_per_atom": 0.104, "energy_above_hull_meV_per_atom": 104, "cohesive_energy_eV_per_atom": 3.6, "band_gap_eV": 0.0, "states_at_fermi_level_per_eV_per_atom": 0.75, "unenhanced_sommerfeld_coefficient_mJ_per_K2_per_mol_of_atoms": 1.77, "density_g_per_cm3": 2.72, "volume_Å3_per_atom": 26.96, "magnetic_order": "antiferromagnetic", "kind_of_order_is_decided_in_this_method": true, "net_moment_μB_per_formula_unit": 0.0, "dimensions_of_bonding": 3, "is_polar": true, "nearest_neighbours_Å": {"Sc–Sc": 3.18, "Ca–Sc": 3.3}, "neighbours": {"Ca": "10 Sc at 3.30 to 3.51 Å and 2 Ca at 3.36 Å [anticuboctahedron]", "Sc1": "11 Sc at 3.24 to 3.47 Å and 1 Ca at 3.45 Å [anticuboctahedron]", "Sc2": "10 Sc at 3.18 to 3.47 Å and 2 Ca at 3.45 Å [anticuboctahedron]", "Sc3": "10 Sc at 3.18 to 3.53 Å and 2 Ca at 3.51 Å [anticuboctahedron]", "Sc4": "10 Sc at 3.21 to 3.54 Å and 2 Ca at 3.43 Å [anticuboctahedron]", "Sc5": "9 Sc at 3.27 to 3.54 Å and 3 Ca (1 at 3.30 and 2 at 3.45 Å) [anticuboctahedron]"}, "lowest_mixture_of_other_formulas": [{"formula": "Sc", "share_of_atoms": 0.833}, {"formula": "Ca", "share_of_atoms": 0.167}], "energy_above_that_mixture_meV_per_atom": 104}, "structure": {"cell": {"a": 12.469, "b": 3.362, "c": 8.004, "beta": 105.39}, "sites": [["Ca", "2a", 0, 0, 0], ["Sc", "2a", 0.0571, 0, 0.601], ["Sc", "2a", 0.3255, 0, 0.6572], ["Sc", "2a", 0.3783, 0, 0.2891], ["Sc", "2a", 0.6689, 0, 0.3449], ["Sc", "2a", 0.7274, 0, 0.9351]], "relaxed_in": "r²SCAN", "before_relaxation": {"source": "a guess, made by putting other elements into a known structure and scaling its cell", "space_group": "Cm", "cell": {"a": 12.214, "b": 3.381, "c": 7.955, "beta": 103.59}, "sites": [["Ca", "2a", 0, 0, 0], ["Sc", "2a", 0.0566, 0, 0.6064], ["Sc", "2a", 0.3301, 0, 0.6611], ["Sc", "2a", 0.3825, 0, 0.2852], ["Sc", "2a", 0.6683, 0, 0.3397], ["Sc", "2a", 0.7256, 0, 0.9403]]}}, "run_times": {"relaxation_and_ground_state": ["The learned potential PET-MAD, first guess at the structure, which DFT may not use (6 atoms): 10 s on 4 vCPUs (AMD EPYC).", "r²SCAN single point, 11 runs (6 atoms): from 18 s (288 k-points, light settings) to 63 s (288 k-points, spin-polarised, light settings) on 4 vCPUs (AMD EPYC), summing to 8.8 min.", "r²SCAN single point, 29 runs (spin-polarised): from 17 s to 51 s (both of those: 12 atoms, 144 k-points, light settings) on 16 vCPUs (AMD EPYC), summing to 16 min.", "r²SCAN relaxation, 3 runs (spin-polarised, 5 steps): from 41 s (12 atoms, 140 k-points) to 46 s (12 atoms, 135 k-points) on 16 vCPUs (AMD EPYC), summing to 2.1 min.", "r²SCAN single point with band energies (12 atoms, 320 k-points, bands at 232 k-points, spin-polarised): 94 s on 16 vCPUs (AMD EPYC).", "Together these used 5.9 vCPU-hours."]}}